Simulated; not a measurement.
{"defect": "In in place of Al", "place": "5.1 Å into the amorphous Al₂O₃ from interface 1, amorphous InGaZnO₄ under amorphous Al₂O₃", "stack": "amorphous Al₂O₃ on amorphous InGaZnO₄", "series": ["In on the Al site of amorphous Al₂O₃ in a stack of amorphous Al₂O₃ on amorphous InGaZnO₄, by its depth at interface 1, amorphous InGaZnO₄ under amorphous Al₂O₃"], "model": "The clean cell has 270 atoms and is 11.0 × 11.0 Å in the plane. It repeats 14 Å of amorphous InGaZnO₄ and 11 Å of amorphous Al₂O₃, with no vacuum. The periodic stack has 14 Å of amorphous InGaZnO₄ and 11 Å of amorphous Al₂O₃, with two abrupt interfaces and no hydrogen. Both glasses were melted and quenched together, with walls to keep their cations from mixing, on the learned potential NEP89, and then annealed on the learned potential PET-MAD, while a restraint kept the layers from polarising along the normal. This one was chosen from 8 that r²SCAN relaxed, by their energies, gaps, built-in fields and odd coordinations. r²SCAN aged it by keeping whichever of 630 local disturbances lowered it, and relaxed its atoms and its period at a fixed area. The disorder of so small a cell leaves a built-in field of about 0.4 V/nm in the amorphous InGaZnO₄, in r²SCAN. It is one model of many possible local structures.", "method": "Plane-wave PAW DFT in our DFT code, with waves that fade out about a cutoff of 510 eV and end at 561, the one k-point (¼, ¼, ¼) and 0.01 eV of Gaussian smearing. The meta-GGA r²SCAN and the screened hybrid HSE06 each relaxed all the atoms, at a fixed lattice. The learned potential PET-MAD, which knows no charge, relaxed 42 starts near this site and proposed 6 forms. Rough neutral single points, and then the relaxed states' orbitals, suggested which charges could be stable with the Fermi level between about 0.0 and 4.2 eV on HSE06's scale below. No charge past ±4 was tried, nor past ±2 in a cell that differs from the clean one only by an O atom or an added H. r²SCAN relaxed the likeliest forms, and some that were built by rule, with the charge +2, 0 or −1. In each charge that it held, it also relaxed any new form among the lowest two that another learned potential found from those forms and 32 or more distortions. That search had two rounds, whose starts and forms are counted together, repeats included. The second had more and other distortions, and handed up to twice as many forms to r²SCAN. HSE06 relaxed the lowest of them and further starts, with the charge 0 or −1. Each charge's lowest state was then solved again, in every functional, with a free spin and a search for lower electronic states. A charge counts only if it stays at the defect. Its periodic images are removed by this study's own solution of Komsa and Pasquarello's model, with a Gaussian charge and a fitted dipole between layers of calculated permittivity, lined up at the far atoms. As a check, HSE06 relaxed each state again in a cell of twice the area, without that search. A layer's band edges are calculated apart, in the same functional on a k-mesh, and lined up by the potential at its inner atoms. They are the bulk material's, and lack a thin layer's confinement, though a monolayer's are those of the lone sheet. A crystal's have r²SCAN's shift from spin–orbit coupling, which nothing else has, and a glass's lie in the tails of its bands. No energy has vibrations or temperature.", "known_errors": "Against 10 measured levels of dangling bonds at Si and SiC under SiO₂, HSE06 was 0.58 eV off on average (28% of the gap). That failed our check, as it did no better between like cases than predicting no change. On Si its +1/0 levels were on average 0.31 eV too low (28%), and its 0/−1 levels 0.13 eV too high (12%). On SiC those of a C adatom over a second-layer C, which may not be the measured centre, were 2.01 eV too high (62%). Against 46 measured levels of main-group defects in bulk crystals, placed in the middle of such stacks' channels, HSE06 gave a value for 43, and was 0.13 eV off on average (7% of the gap). That missed our marks, but beat predicting no change between like cases. Against 24 measured levels of transition metals placed likewise, HSE06 was 0.18 eV off on average (13% of the gap). That passed our check. Against 9 measured levels in insulators, which are less surely assigned, HSE06 gave a value for 7, and was 0.54 eV off on average (8% of the insulator's calculated gap), mostly too low. That missed our marks, but beat predicting no change between like cases. Against 36 measured valence offsets at insulators, HSE06 was 0.73 eV off on average (36% of their size), mostly too low. That missed our marks, but beat predicting no change between like cases. HSE06's isotropic hyperfine couplings were a median of 22% from 9 measured ones. That missed our marks, but beat predicting no change between like cases. This stack's HSE06 barrier for holes from amorphous InGaZnO₄ into amorphous Al₂O₃, as a mean over its interfaces, is 1.21 eV (127%) under one laboratory's measurement, and has the opposite sign, so which side's band edge is the higher is probably wrong here. A 4×4 k-mesh moved r²SCAN's formation energies of seven defects by up to 0.03 eV (about 1%) in a stack on Si that is 12 Å wide, and a Si vacancy's by 0.18 eV (about 5%) in one of 11 Å. The search for forms had one round unless the method says two, and it can miss a lower one, above all in a glass. After one round, a harder search put some charge over 0.1 eV lower in r²SCAN in 18 of 70 random defects, by 0.55 eV on average (19% of those formation energies) and up to 1.3. After two, a third round did so in 8 of 50 others, by 0.47 eV on average (23% of those formation energies) and up to 1.0. A state with fewer than two unpaired electrons had our DFT code's light search for lower electronic states, and its standard one lowered none of 180 such states. In 139 defects, VASP's r²SCAN levels on the same structures differed by 0.02 eV on average (0.8% of the first layer's HSE06 gap).", "notes": ["None of the other charges that were tried gave HSE06 a deep level in that range. This cell can't show a shallow level.", "The defect may have further levels in its own layer's wider gap, since a charge whose orbital lies in the bands of amorphous InGaZnO₄ can't be kept on it here.", "In HSE06 the valence band of amorphous Al₂O₃ reaches into the gap of amorphous InGaZnO₄, to 0.21 eV, so a level or a Fermi level under that lies in that band."], "conventions": "Edges, levels and orbitals count from each functional's own valence edge of amorphous InGaZnO₄, where that layer comes nearest to the defect. A formation energy has the Fermi level there, and exchanges atoms with tetragonal In and fcc Al. A solid element has its r²SCAN structure, a dense k-mesh, and no spin unless it's Cr, Mn, Fe, Co or Ni. A hybrid's energy for a metal is a doubtful zero, as the program often warned there of an unstable state, and its search lowered Co and Ni by 0.1 to 0.3 eV an atom. Atoms keep their numbers in the clean stack. The near atoms' places count from the defect's centre, with z across the layers. Each is at its periodic image nearest that, so a bond may cross the cell's edge. An IAO charge is an atom's charge in our DFT code's intrinsic atomic orbitals.", "the_site_in_the_clean_stack_in_HSE06": {"atoms": [{"atom": "Al189", "bonds_angstrom": ["O 1.775", "O 1.782", "O 1.855", "O 1.868", "O 1.896"], "iao_charge": 1.31}]}, "band_edges_eV": {"HSE06": {"amorphous InGaZnO₄": {"valence": 0.0, "conduction": 2.62}, "amorphous Al₂O₃": {"valence": 0.21, "conduction": 5.65}}, "HISS": {"amorphous InGaZnO₄": {"valence": 0.0, "conduction": 3.55}, "amorphous Al₂O₃": {"valence": 0.14, "conduction": 6.64}}, "TASK": {"amorphous InGaZnO₄": {"valence": 0.0, "conduction": 2.47}, "amorphous Al₂O₃": {"valence": 0.1, "conduction": 6.22}}, "r²SCAN": {"amorphous InGaZnO₄": {"valence": 0.0, "conduction": 1.51}, "amorphous Al₂O₃": {"valence": 0.18, "conduction": 4.55}}}, "lowest held charges as the Fermi level rises through the gap of amorphous InGaZnO₄": {"HSE06": ["0"], "HISS": ["0"], "TASK": ["0"], "r²SCAN": ["0"]}, "charge_states": [{"charge": "0", "formation_energy_eV": {"HSE06": 4.92, "HISS": 5.03, "r²SCAN": 4.75}, "in_HSE06": {"net_spin_moment_mu_B": 0, "atoms": [{"atom": "In271", "bonds_angstrom": {"O207": 2.007, "O239": 2.024, "O196": 2.03, "O66": 2.097, "O213": 2.127}, "iao_charge": 1.3}], "new_bonds_angstrom": {"O66–In271": 2.1, "Al146–O213": 2.01, "O196–In271": 2.03, "O207–In271": 2.01, "O213–In271": 2.13, "O239–In271": 2.02}, "largest_move_of_a_host_atom_angstrom": {"within 5 Å": 0.47, "beyond": 0.17}, "included_correction_for_periodic_images_eV": 0.0, "near_atoms_angstrom": {"In271": [0.0, 0.0, 0.0], "O207": [0.51, -0.16, 1.94], "O239": [0.52, -1.92, -0.38], "O196": [-1.83, -0.87, 0.09], "O66": [1.86, 0.48, -0.83], "O213": [-0.58, 1.71, -1.12], "Al156": [-1.16, -2.6, -0.09], "Al186": [1.5, 2.07, -1.4], "Al167": [-1.15, 2.79, 0.23], "O201": [-0.13, 2.65, 1.63], "Al162": [0.49, -1.91, 2.55], "Al142": [2.11, 0.53, 2.53], "Al163": [3.14, -0.7, -1.01], "O212": [-0.84, -2.94, 1.64], "Al146": [-0.77, 1.43, -3.11], "O111": [2.49, 2.13, 1.55], "O210": [-1.68, -2.43, -2.12]}}, "change of HSE06's formation energy in a cell of twice the area, eV": -0.03}], "to_add_to_HSE06's_formation_energies_eV": {"with Al from amorphous Al₂O₃ that is in equilibrium with the element O": -7.49}, "charges_tried_and_not_held": {"HSE06": {"−1": "an electron lay in the stack's own empty states, wholly or in part"}, "r²SCAN": {"+2": "a hole lay in the stack's own filled states, wholly or in part", "−1": "an electron lay in the stack's own empty states, wholly or in part"}}, "agreement_of_the_functionals": {"formation_energies_of_one_sign": "1 of 1"}, "run_times": ["r²SCAN relaxation in our DFT code, 8 runs (270 atoms): 71 to 414 s each on 16 vCPUs (AMD EPYC, AMD EPYC 9755, Intel Xeon).", "search of the defect's forms with the learned potential PET-MAD, 2 runs (270 atoms): 192 to 285 s each on 16 vCPUs (Intel Xeon).", "r²SCAN single point with a search for lower states in our DFT code, 2 runs (270 atoms): 135 to 445 s each on 16 vCPUs (AMD EPYC, Intel Xeon).", "r²SCAN rough single points on the proposed forms in our DFT code (270 atoms): 107 s on 16 vCPUs (AMD EPYC).", "relaxations with a learned potential, and not DFT, 2 runs (270 atoms): 8 to 16 s each on one shared H100.", "HSE06 relaxation in our DFT code (270 atoms): 19 s on one H200.", "HSE06 single point with a search for lower states in our DFT code (270 atoms): 35 s on one H200.", "HSE06 relaxation in our DFT code, 2 runs (270 atoms): 588 to 843 s each on 16 vCPUs (AMD EPYC 9755, Intel Xeon).", "HSE06 relaxation in our DFT code (270 atoms): 773 s on 32 vCPUs (AMD EPYC).", "HSE06 single point with a search for lower states in our DFT code (270 atoms): 859 s on 32 vCPUs (Intel Xeon).", "HISS single point with a search for lower states in our DFT code (270 atoms): 1,924 s on 32 vCPUs (Intel Xeon).", "HISS single point with a search for lower states in our DFT code (270 atoms): 63 s on one H100.", "TASK single point with a search for lower states in our DFT code, 2 runs (270 atoms): 129 to 222 s each on 16 vCPUs (AMD EPYC, Intel Xeon).", "HSE06 relaxation in our DFT code, 2 runs (540 atoms): 555 to 812 s each on 60 vCPUs (AMD EPYC, Intel Xeon)."]}